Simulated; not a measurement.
{"conductor": "CoSi2 (fluorite)", "boundary": "Σ11 (113)[1-10] symmetric tilt boundary", "disorientation_deg": 50.5, "guest": "Cu in place of Co", "series": ["The resistance that guests add to the Σ11 (113)[1-10] symmetric tilt boundary of CoSi2 (fluorite)", "The resistance that Cu adds to conductors' grain boundaries"], "method": "Landauer transmission at zero bias between two semi-infinite perfect crystals, from plane-wave PAW DFT in our DFT code, in r²SCAN, PBEsol and LAK (the meta-GGA of Lebeda, Aschebrock and Kümmel), all on one structure. The junction's potential comes from a slab of 181 atoms, with about 15 Å or more of each crystal, k-points that span 38 Å or more, a Gaussian smearing of 0.1 eV and no search for lower electronic states. Each crystal's potential comes from a bulk run of its own. The plane waves fade out smoothly around 510 eV in r²SCAN, 390 eV in PBEsol and 570 eV in LAK. The conductance per area, G, is averaged over the electrons' energies at 300 K, with the atoms at rest, and is summed over 480 inequivalent k-points in r²SCAN, which the program refined. With G₁ and G₂ the perfect crystals' ballistic conductances, the specific resistance is 1/G − (1/G₁ + 1/G₂)/2, a formula that takes the arriving electrons' directions to be randomised. 1 fΩ m² is 10⁻¹⁵ Ω m². Those sizes and methods are of the cell with 2.13 guests per nm². The clean boundary has the same cutoffs, in its own repeat.", "structure_found_by": "The clean boundary is flat, ordered and at 0 K. 2,272 trials on interatomic potentials, ranked by the learned potential PET-MAD, proposed its forms, at the crystal's own composition. r²SCAN relaxed the best in a periodic bicrystal, whose boundaries are about 12 Å apart, and this is the lowest that ended soundly, or the simplest that ties with it. It was then set between two perfect crystals at r²SCAN's lattice, which were held at the offset of that bicrystal's grains, and r²SCAN relaxed the 18 Å between them again, in a slab with about 7 Å or more of each. At 1.07 guests per nm², a learned potential proposed the guest's sites, r²SCAN relaxed 10 of them, and the lowest sound one was taken. Each denser cell starts from that site in a smaller repeat, with no new search, so it needn't be the lowest form at its coverage, and whether it would form wasn't calculated. Every cell was relaxed as a bicrystal with guests at one of its two boundaries, whose grains could part and slide, and then between perfect crystals as the clean one was. The guests are an ordered array, and not a random one. The dilute guest had no moment over 0.1 μB, so no cell has spin.", "tests": "On 15 ordered grain boundaries in 11 conductors, 25 Å of each crystal in the slab changed the resistance by at most 0.5%. Relaxing a region about 10 Å thicker around each of those boundaries changed its resistance by at most 2%. As a second code, SIESTA with TBtrans repeated 200 of our smaller ordered boundaries in PBEsol, on the same structures and by the same formula. Of those, 95 had a guest, and 183 were drawn at random. It gave no result on 2 more. Our DFT code's whole resistance differed from SIESTA's by a median 1.3%, and by at most 20%. In seven null tests, in which the guest was the host's own atom in a shaken supercell, the resistance came within 1.5% of the clean boundary's, and our margin for a real change is twice that. Without the refined run, what the guests add in the main method moved by a median 0.2% of the clean boundary's resistance, and by at most 3%, in 51 cells of 19 cases. A null test at copper's coherent twin was then 3.6% off, so without that run the margin is 7% at a boundary that reflects under a tenth.", "lab_check": "We found no usable measurement of what a known amount of an impurity adds to a boundary's resistance. On elemental metals' clean boundaries this method missed its lab check, as in earlier studies, since real polycrystals resisted up to several times as much.", "the_dilute_site": {"about": "In r²SCAN, PBEsol and RPBE, on r²SCAN's structures, scaled to each method's lattice, at a fixed length and at 0 K. A negative energy favours the boundary over the guest's lowest such site in the bulk. In 20 tests, twice the area moved such an energy by about 0.04 eV on average (3 to 6% of the mean size), and by 0.2 eV at most. The lab check above isn't of these energies.", "sort": "in place of Co", "distance_from_the_boundary's_plane_A": 1.1, "segregation_energy_eV": {"r²SCAN": -0.01, "PBEsol": -0.04, "RPBE": -0.08}}, "by_coverage": [{"guests_per_nm2": 1.07, "guests'_spacing_along_their_rows_and_between_those_A": [8.4, 11.1], "doubts": ["Some of these results are doubtful; see the notes after them."], "results": {"r²SCAN": {"specific_resistance_fOhm_m2": 1.82, "conductance_per_fOhm_m2": 0.3257, "perfect_crystal's_ballistic_conductance_per_fOhm_m2": 0.802, "percent_of_channels_reflected": 59.4, "program's_estimate_of_the_k_sum's_error_in_the_conductance_percent": 0.5}, "PBEsol": {"specific_resistance_fOhm_m2": 1.75, "conductance_per_fOhm_m2": 0.3357, "perfect_crystal's_ballistic_conductance_per_fOhm_m2": 0.811, "percent_of_channels_reflected": 58.6, "program's_estimate_of_the_k_sum's_error_in_the_conductance_percent": 0.5}, "LAK": {"specific_resistance_fOhm_m2": 1.88, "conductance_per_fOhm_m2": 0.3182, "perfect_crystal's_ballistic_conductance_per_fOhm_m2": 0.794, "percent_of_channels_reflected": 59.9, "program's_estimate_of_the_k_sum's_error_in_the_conductance_percent": 0.6}}, "clean_boundary's_specific_resistance_fOhm_m2": {"r²SCAN": 1.99, "PBEsol": 1.87, "LAK": 2.06}, "added_resistance_fOhm_m2": {"r²SCAN": -0.16, "PBEsol": -0.13, "LAK": -0.18}, "added_as_percent_of_the_clean": {"r²SCAN": -8, "PBEsol": -7, "LAK": -9}, "agreement": "All 3 methods with a value have it lower the resistance, by 7% to 9%.", "in_r²SCAN": {"guest's_neighbours_within_1.25_times_its_shortest_bonds_A": {"Si": [2.34, 2.42, 2.43, 2.43, 2.44, 2.5, 2.59], "Co": [2.65, 2.68, 2.69, 2.69, 2.75]}, "widening_over_the_clean_boundary_A": 0.01, "grains'_slide_from_the_start_A": 0.02, "largest_change_in_a_distance_under_3.5_A_from_the_start_A": 0.01, "guest's_Bader_charge_e": "left out, as the program doubted its basins"}, "notes_on_the_results": {"doubts": ["In r²SCAN and PBEsol and LAK this cell or the clean one lacks the second, refined self-consistent run, so their difference is less sure."]}}, {"guests_per_nm2": 2.13, "guests'_spacing_along_their_rows_and_between_those_A": [6.5, 7.2], "doubts": ["Some of these results are doubtful; see the notes after them."], "results": {"r²SCAN": {"specific_resistance_fOhm_m2": 1.71, "conductance_per_fOhm_m2": 0.3382, "perfect_crystal's_ballistic_conductance_per_fOhm_m2": 0.803, "percent_of_channels_reflected": 57.9, "program's_estimate_of_the_k_sum's_error_in_the_conductance_percent": 0.5}, "PBEsol": {"specific_resistance_fOhm_m2": 1.65, "conductance_per_fOhm_m2": 0.347, "perfect_crystal's_ballistic_conductance_per_fOhm_m2": 0.81, "percent_of_channels_reflected": 57.2, "program's_estimate_of_the_k_sum's_error_in_the_conductance_percent": 0.5}, "LAK": {"specific_resistance_fOhm_m2": 1.76, "conductance_per_fOhm_m2": 0.3317, "perfect_crystal's_ballistic_conductance_per_fOhm_m2": 0.795, "percent_of_channels_reflected": 58.3, "program's_estimate_of_the_k_sum's_error_in_the_conductance_percent": 0.5}}, "clean_boundary's_specific_resistance_fOhm_m2": {"r²SCAN": 1.99, "PBEsol": 1.87, "LAK": 2.06}, "added_resistance_fOhm_m2": {"r²SCAN": -0.27, "PBEsol": -0.22, "LAK": -0.31}, "added_as_percent_of_the_clean": {"r²SCAN": -14, "PBEsol": -12, "LAK": -15}, "agreement": "All 3 methods with a value have it lower the resistance, by 12% to 15%.", "in_r²SCAN": {"guest's_neighbours_within_1.25_times_its_shortest_bonds_A": {"Si": [2.34, 2.41, 2.42, 2.43, 2.43, 2.51, 2.59], "Co": [2.66, 2.67, 2.69, 2.7, 2.75]}, "widening_over_the_clean_boundary_A": 0.02, "grains'_slide_from_the_start_A": 0.06, "largest_change_in_a_distance_under_3.5_A_from_the_start_A": 0.08, "guest's_Bader_charge_e": "left out, as the program doubted its basins"}, "notes_on_the_results": {"doubts": ["In r²SCAN and PBEsol and LAK this cell or the clean one lacks the second, refined self-consistent run, so their difference is less sure."]}}], "the_boundary": {"about": "In r²SCAN, for the clean boundary in the periodic bicrystal. A bond joins unlike atoms within 2.88 Å. An atom is disturbed if its neighbours lie, as a root mean square, over a tenth of the shortest bond from their places in either grain.", "lattice_constants_A": [5.316, 5.316, 5.316], "energy_J_m2": 1.024, "excess_volume_A3_per_A2": 0.06, "repeat's_area_A2": 46.9, "the_boundary's_plane_is": "no mirror or glide plane", "disturbed_atoms_per_nm2": 44.8, "net_bonds_missing_per_nm2": -2.1, "shortest_distances_A": {"bicrystal": {"Co–Co": 2.54, "Co–Si": 2.19, "Si–Si": 2.24}, "bulk": {"Co–Co": 3.76, "Co–Si": 2.3, "Si–Si": 2.66}}}, "structure_at_2.13_guests_per_nm2": {"guest's_place_among_the_atoms_between_counted_from_0": 32, "repeat_in_the_plane_A": [[7.5173, 0.0, 0.0], [1.8793, 6.233, 0.0]], "lower_crystal": {"fills_the_heights_below_A": 2.794, "vectors_A": [[-3.7587, 0.0, 0.0], [1.8793, -6.233, 0.0], [1.8793, -2.8332, 1.6027]], "atoms_A": [["Co", 5.638, 0.635, 0.39], ["Si", 5.638, 1.769, 2.393], ["Si", 5.638, 4.035, 6.4]]}, "atoms_between_A": [["Si", 7.517, 3.469, 3.201], ["Si", 3.759, 3.466, 3.199], ["Co", 3.761, 1.195, 3.589], ["Co", 7.515, 1.198, 3.587], ["Si", 1.878, 5.166, 4.0], ["Si", 5.638, 5.163, 4.006], ["Si", 1.879, 0.62, 4.767], ["Si", 5.639, 0.634, 4.787], ["Co", 7.521, 4.603, 5.221], ["Co", 3.754, 4.593, 5.218], ["Si", 3.764, 2.325, 5.589], ["Si", 7.513, 2.333, 5.582], ["Si", 5.638, 4.046, 6.424], ["Si", 1.878, 4.042, 6.43], ["Co", 1.874, 1.737, 6.758], ["Co", 5.646, 1.757, 6.798], ["Si", 3.748, 5.719, 7.216], ["Si", 7.526, 5.723, 7.218], ["Si", 3.757, 1.191, 7.963], ["Si", 7.522, 1.194, 7.977], ["Co", 5.632, 5.192, 8.479], ["Co", 1.882, 5.162, 8.533], ["Si", 1.891, 2.855, 8.686], ["Si", 5.638, 2.902, 8.742], ["Si", 7.445, 4.639, 9.637], ["Si", 3.832, 4.601, 9.654], ["Co", 3.747, 2.296, 10.007], ["Co", 7.544, 2.377, 10.018], ["Si", 7.495, 0.105, 10.468], ["Si", 5.646, 6.159, 10.589], ["Si", 1.891, 1.549, 10.956], ["Si", 5.639, 1.7, 10.956], ["Cu", 1.869, 4.058, 10.981], ["Co", 7.539, 5.713, 12.047], ["Co", 3.728, 5.616, 12.074], ["Si", 3.834, 3.236, 12.136], ["Si", 7.424, 3.283, 12.144], ["Si", 1.868, 1.553, 13.211], ["Si", 5.639, 1.551, 13.221], ["Si", 5.627, 6.091, 13.527], ["Si", 1.882, 6.13, 13.593], ["Co", 3.754, 2.192, 14.146], ["Co", 7.513, 2.236, 14.151], ["Si", 3.753, 4.495, 14.401], ["Si", 7.513, 4.522, 14.409], ["Si", 1.881, 2.802, 15.386], ["Si", 5.628, 2.8, 15.392], ["Co", 5.631, 5.076, 15.58], ["Co", 1.876, 5.077, 15.596], ["Si", 7.512, 1.093, 16.149], ["Si", 3.754, 1.084, 16.154], ["Si", 7.509, 5.625, 16.871], ["Si", 3.757, 5.625, 16.869], ["Co", 5.633, 1.653, 17.345], ["Co", 1.875, 1.654, 17.342], ["Si", 5.633, 3.954, 17.671], ["Si", 1.874, 3.953, 17.673], ["Si", 7.513, 2.239, 18.523], ["Si", 3.754, 2.24, 18.523], ["Co", 3.754, 4.508, 18.883], ["Co", 7.512, 4.508, 18.884], ["Si", 5.634, 0.532, 19.334], ["Si", 1.874, 0.533, 19.332], ["Si", 5.633, 5.073, 20.1], ["Si", 1.875, 5.073, 20.099], ["Co", 7.513, 1.106, 20.521], ["Co", 3.754, 1.105, 20.52], ["Si", 3.754, 3.378, 20.907], ["Si", 7.513, 3.378, 20.907]], "upper_crystal": {"fills_the_heights_above_A": 21.313, "vectors_A": [[3.7587, 0.0, 0.0], [-1.8793, 6.233, 0.0], [-1.8793, 2.8332, 1.6027]], "atoms_A": [["Co", 7.513, 5.646, 12.498], ["Si", 7.513, 4.513, 14.501], ["Si", 7.513, 2.246, 18.508]]}}, "notes_on_the_results": {"doubts": ["In r²SCAN the guest hardly binds to this boundary, if at all, so it wouldn't gather there. Its site lies 1.1 Å from the plane."]}, "run_times": ["r²SCAN relaxation between two leads, in our DFT code (121 atoms): 16 s on one H200.", "r²SCAN relaxation of a bicrystal and its third vector, in our DFT code, 2 runs (90 to 180 atoms): 39 to 96 s each on 32 vCPUs (AMD EPYC).", "r²SCAN relaxation of a bicrystal and its third vector, in our DFT code, 2 runs (90 to 180 atoms): 11 to 14 s each on one H200.", "r²SCAN relaxation between two leads, in our DFT code, 2 runs (121 to 242 atoms): 280 to 452 s each on 32 vCPUs (Intel Xeon).", "r²SCAN transmission in our DFT code (362 atoms): 409 s on one H100.", "PBEsol transmission in our DFT code (362 atoms): 343 s on one H100.", "LAK transmission in our DFT code (362 atoms): 466 s on one H100.", "r²SCAN transmission in our DFT code, 2 runs (181 atoms): 1,387 to 1,873 s each on 32 vCPUs (AMD EPYC).", "PBEsol transmission in our DFT code, 2 runs (181 atoms): 1,448 to 5,811 s each on 32 vCPUs (AMD EPYC, Intel Xeon).", "LAK transmission in our DFT code, 2 runs (181 atoms): 1,865 to 3,809 s each on 32 vCPUs (AMD EPYC)."]}